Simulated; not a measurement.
{"material": "amorphous Si₀.₆Al₀.₄O₁.₁N₀.₄₇ on GaN", "family": "amorphous insulators on GaN and silicon carbide", "design": {"channel": "GaN", "host": "Si", "guest": "Al", "share": 0.4, "nitrogen": 0.3}, "what": "band alignment of amorphous Si₀.₆Al₀.₄O₁.₁N₀.₄₇ on GaN(0001)", "method": "The line-up is the mean of 10 stacks in r²SCAN, and the insulator's edges are the median of 6 vibrating cells in dielectric-dependent PBE0. All were quenched with the learned potential PET-MAD. The channel's edges are HSE06's, with spin–orbit coupling. The code is our DFT code, but for the channel's lattice and spin–orbit shift and the permittivity, which are VASP's. The interfaces are abrupt, with no interlayer. A stack has a gap if r²SCAN gives it over 0.3 eV at its one k-point. The others are averaged in, and the barriers are unsound if they are the majority. The optical permittivity is from r²SCAN in VASP.", "check_against_measurements": {"summary": "Barriers for holes were compared with 18 photoemission values from three groups, mostly of simple oxides on GaN. A change of insulator within one group's values was 0.63 eV off, against 1.03 eV for predicting no change, but among the metal oxides alone it was hardly better than predicting no change. Barriers for electrons failed the same check (1.6 eV off, no better than no change), and oxynitrides, the interface's own dipole and the other properties are unchecked.", "properties": {"barrier for holes": {"bar": "missed, with an error in a change of 0.63 eV, where 0.5 was allowed and predicting no change gives 1.03", "least_change_taken_as_resolved": "0.65 eV"}}, "failed": {"barrier for electrons": "an error in a change of 1.63 eV, against a bar of 0.50 and 1.60 for predicting no change"}}, "known_limit": "Against 12 measured cases on GaN and SiC, ten of this method's conduction edges were within about 0.8 eV, as often high as low. MgO's was about 3 eV too low, and that of an oxide of Al and Ti 1.5 eV too high. So a change in the barrier for electrons between insulators was no better than predicting none.", "caveats": ["By our own rule, a cell is partly crystallised if its cations' strongest Bragg peak is over half a perfect crystal's. Glassy ones have 0.15 to 0.4 of it, and some lie between.", "The hybrid's gaps of these glasses can miss those of real films by about 2 eV either way. Silica's is 9.9 eV against a measured 8.9 (Afanas'ev and Stesmans, 2000), and MgO's barriers on GaN are 2.3 eV for holes and 0.1 for electrons, against a measured 1.2 and 2.8 (Supardan and colleagues, 2019)."], "against_photoemission": "This very pair wasn't compared. In the check's SiO₂ on GaN, the barrier for holes is within 0.1 eV of the median of 2 series of measurements (whose values span 1.2 eV). Nitrogen moves the valence edge, and this design may miss by another amount.", "percent_of_stacks_with_a_gap": 90.0, "channel_gap_ev": 3.154, "values": {"electron_barrier_ev": 2.781, "hole_barrier_ev": 0.347, "insulator_gap_ev": 6.282, "density_g_cm3": 2.559, "optical_permittivity": 2.725}, "standard_errors_of_sampling": {"electron_barrier_ev": 0.153, "hole_barrier_ev": 0.134, "insulator_gap_ev": 0.124, "density_g_cm3": 0.052, "optical_permittivity": 0.05}, "partly_crystallised_but_counted_with_the_rest": {"stacks": "0 of 10", "cells_of_the_glass": "0 of 6"}, "definitions": "The barrier for holes is the channel's valence edge less the insulator's, and that for electrons is the insulator's conduction edge less the channel's. By our own rule, the glass's valence edge passes over one filled level for every 20 anions, which in oxides usually puts it 0.2 to 0.7 eV under the highest, and with nitrogen can put it further. Its conduction edge passes over up to as many empty levels that are spread over fewer than ten atoms.", "run_times": ["r²SCAN and HSE06 on the channel's crystal in our DFT code (4 atoms): 11 s on 16 vCPUs (Intel Xeon).", "melt, quench and vibrations of the glass with PET-MAD, 6 runs (123 atoms): 1,863 to 3,898 s each on 4 vCPUs (AMD EPYC).", "r²SCAN relaxation of the glass in our DFT code, 6 runs (123 atoms): 107 to 436 s each on 16 vCPUs (AMD EPYC, Intel Xeon).", "levels of the glass in our DFT code, once with HSE06 and twice with dielectric-dependent PBE0, 6 runs (123 atoms): 166 to 406 s each on 16 vCPUs (AMD EPYC, Intel Xeon).", "melt and quench of the insulator on the channel with PET-MAD, 10 runs (304 atoms): 1,419 to 1,683 s each on 16 vCPUs (AMD EPYC).", "r²SCAN relaxation of the stack in our DFT code, 10 runs (394 atoms): 332 to 1,007 s each on 16 vCPUs (Intel Xeon)."]}